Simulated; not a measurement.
{"formula": "C28H34N4O2", "space_group": "P-1", "property": "Bader charges", "method": {"name": "r²SCAN+rVV10, with Bader's analysis of the density", "program": "our DFT code", "known_error": "In our tests on over 100 crystals, our DFT code's and VASP's mean charges of an element differed by 0.01 e in the median, and by about 0.3 e at most, in perchlorates, where our DFT code's match a calculation with all the electrons."}, "notes": ["Sites are numbered by element in the order of the structure's list, and are given only where an element's atoms differ by 0.05 e or more.", "A Bader charge is not an oxidation state: in a salt it's usually smaller, and in an alloy it also counts how the atoms share the space.", "Our own script averages the atoms' charges, and gives any maximum of the density on a bond between two like atoms of a non-metal or metalloid to those atoms."], "caution": "The crystal's structure or ground state is in some doubt; see the notes after the results.", "structure": {"cell": {"a": 5.09, "b": 10.008, "c": 11.589, "alpha": 100.52, "beta": 94.45, "gamma": 104.02}, "sites": [["C", "2i", 0.0037, 0.3832, 0.0498], ["C", "2i", 0.0241, 0.2617, 0.1043], ["C", "2i", 0.0793, 0.0348, 0.8515], ["C", "2i", 0.1063, 0.149, 0.7975], ["C", "2i", 0.1421, 0.214, 0.4522], ["C", "2i", 0.1505, 0.3862, 0.7014], ["C", "2i", 0.2263, 0.6169, 0.0245], ["C", "2i", 0.2287, 0.5007, 0.0736], ["C", "2i", 0.2379, 0.9406, 0.8259], ["C", "2i", 0.2201, 0.5233, 0.6583], ["C", "2i", 0.2926, 0.1746, 0.7155], ["C", "2i", 0.3902, 0.2833, 0.5448], ["C", "2i", 0.4236, 0.9638, 0.7447], ["C", "2i", 0.4499, 0.0774, 0.6899], ["H", "2i", -0.0209, 0.2667, 0.4659], ["H", "2i", -0.0259, 0.2171, 0.8185], ["H", "2i", 0.0669, 0.6679, 0.3274], ["H", "2i", 0.0599, 0.1033, 0.4551], ["H", "2i", 0.0711, 0.9821, 0.0881], ["H", "2i", 0.0885, 0.5879, 0.6938], ["H", "2i", 0.1935, 0.2188, 0.3631], ["H", "2i", 0.1723, 0.4109, 0.798], ["H", "2i", 0.1848, 0.5069, 0.5621], ["H", "2i", 0.3877, 0.7881, 0.8871], ["H", "2i", 0.402, 0.7078, 0.0462], ["H", "2i", 0.4042, 0.5, 0.1321], ["H", "2i", 0.4007, 0.9091, 0.3715], ["H", "2i", 0.4319, 0.5829, 0.6888], ["H", "2i", 0.4853, 0.3893, 0.5335], ["H", "2i", 0.4492, 0.1078, 0.2746], ["H", "2i", 0.4549, 0.7746, 0.4673], ["O", "2i", 0.2488, 0.2425, 0.1336], ["N", "2i", 0.216, 0.8227, 0.8791], ["N", "2i", 0.3264, 0.294, 0.6664]], "relaxed_in": "r²SCAN+rVV10", "starting_structure": "a measured one from the Crystallography Open Database"}, "values": {"mean_charges_e": {"C": 0.2, "H": 0.06, "O": -1.25, "N": -1.26}, "charges_of_unlike_sites_e": {"C1": -0.04, "C2": 1.5, "C3": -0.01, "C4": -0.04, "C5": -0.03, "C6": 0.37, "C7": -0.04, "C8": -0.02, "C9": 0.36, "C10": -0.02, "C11": 0.4, "C12": 0.38, "C13": -0.02, "C14": -0.04, "H1": 0.0, "H2": 0.05, "H3": 0.0, "H4": 0.02, "H5": 0.07, "H6": 0.02, "H7": 0.03, "H8": 0.02, "H9": 0.0, "H10": 0.49, "H11": 0.08, "H12": 0.08, "H13": 0.04, "H14": 0.03, "H15": 0.01, "H16": 0.07, "H17": 0.02, "N1": -1.33, "N2": -1.19}, "mean_basin_volumes_Å3": {"C": 9.5, "H": 6.1, "O": 16.9, "N": 12.7}}, "ground_state": {"method": "r²SCAN+rVV10", "program": "our DFT code", "energy_above_hull_meV_per_atom": 137, "magnetic_order": "none"}, "notes_on_the_results": {"notes": ["The remaining notes are on the crystal's structure and ground state.", "In our tests on crystals of molecules, so narrow a gap in r²SCAN+rVV10 was typically 25 to 40% narrower than HSE06's, which may itself be too narrow."]}, "run_times": {"this_property": ["Our DFT code, r²SCAN+rVV10 single point with Bader charges (68 atoms, 84 k-points): 41 s on 16 vCPUs (AMD EPYC)."]}}